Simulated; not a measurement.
{"formula": "Ba4Y2Cu6O13", "space_group": "Fmmm", "property": "magnetic ground state among collinear orders", "method": {"name": "r²SCAN", "program": "dft", "known_error": "On insulators without a U in our tests, it told rightly whether a magnet has a net moment or is an antiferromagnet in 124 of 135, missed measured ordered moments by 0.4 μB on average, and gave an order to 9 of 22 that really have none. Its competing phases and elements may have used any of our builds. Put on one zero, their energies agreed within 0.13 meV per atom in nine of ten, but about one magnetic run in fifty ended in another state."}, "notes": ["The moments are spins alone, and a site's is that within a sphere whose radius is about 0.4 of its atom's shortest bond.", "A label such as Cu1 counts that element's sites, in the structure's order.", "r²SCAN binds monovalent Cu in oxides too weakly against divalent Cu and the metal, by about 0.1 eV for each Cu atom in our test against measurement. So it makes Cu₂O unstable against CuO and Cu, though the real one is stable."], "caution": "Some of these results are doubtful; see the notes after them.", "structure": {"cell": {"a": 7.659, "b": 7.782, "c": 23.625}, "sites": [["Ba", "16n", 0.2421, 0, 0.0958], ["Y", "8d", 0.25, 0, 0.25], ["Cu", "8h", 0, 0.2408, 0], ["Cu", "16m", 0, 0.2487, 0.3179], ["O", "4a", 0, 0, 0], ["O", "8i", 0, 0, 0.188], ["O", "8i", 0, 0, 0.3094], ["O", "16j", 0.25, 0.25, 0.1896], ["O", "16m", 0, 0.2281, 0.4243]], "relaxed_in": "r²SCAN", "starting_structure": "a calculated one from the Alexandria database"}, "values": {"magnetic_order": "antiferromagnetic", "kind_of_order_is_decided_in_this_method": true, "net_moment_μB_per_formula_unit": 0.0, "site_moments_μB": {"Cu1": [0.1, -0.1], "Cu2": [0.5, -0.5]}, "list_of_orders": [{"order": "the ground state's order (spins opposed in all of the Cu2–Cu2 pairs at 3.21 Å, all at 3.82 Å, all at 3.86 Å and all at 3.90 Å)", "energy_meV_per_magnetic_atom": -61}, {"order": "spins opposed in none of the Cu2–Cu2 pairs at 3.21 Å, all at 3.82 Å, all at 3.86 Å and all at 3.90 Å", "energy_meV_per_magnetic_atom": -53}, {"order": "parallel spins (0.1 μB on Cu)", "energy_meV_per_magnetic_atom": 0}]}, "ground_state": {"method": "r²SCAN", "program": "dft", "energy_above_hull_meV_per_atom": 7}, "notes_on_the_results": {"notes": ["By their coarse meshes of k-points, the list's energies can be several meV off.", "Spins are opposed in all of the Cu2–Cu2 pairs at 3.21 Å and in all at 3.83 Å. The pairs that O bridges at over 140° are Cu–O–Cu at 3.83 to 3.91 Å (168 to 172°), all opposed.", "This is the lowest state found from ten collinear starts. The list's distances and energies, per magnetic atom, are from rougher runs with fewer k-points, on the structure relaxed from parallel spins. With the two compared states relaxed and with the full k-points, this state lies 64 meV per magnetic atom below the state without moments. In the list, the state at 0 is a metal. The atoms that count as magnetic here are 2/3 of the Cu.", "Without a U, the gap in r²SCAN of a compound with moments on an open d shell can be several times too narrow."]}}